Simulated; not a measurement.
{"series": "The ions of M(allyl)(CO)3, in the gas", "what_changes": "the central atom, M", "about": "These values are gathered from the members' own records, and the series may have further members that aren't given here. A pair of members is compared in the methods that have both. The methods disagree on it if two put it in opposite orders, each by more than any stated margin, and it's otherwise too close to tell if one is within that margin. Signs are counted likewise. A percentage is null where the mean size is within the margin. Agreement between methods doesn't show that they're right.", "quantities": [{"quantity": "the vertical ionisation energy, in eV", "methods_and_checks": ["Single points in PySCF, in a triple-zeta basis with diffuse functions (quadruple zeta for CCSD(T)), on ωB97X-D3(BJ) structures, with a shared spin–orbit shift and, unless the value is vertical, zero-point energy. A member may never have been made. The check that follows covers only the members that are marked as within it. On 24 measured vertical ionisation energies of transition metals' compounds (d⁰ and d¹⁰ halides and oxides, metallocenes and two carbonyls), ωB97M-V is off by a mean of 0.22 eV (2.3%), which passes the limit of 5% that was set beforehand, as do its trends."], "members": [{"member": "Ru(allyl)(CO)3", "ωB97M-V": 7.27, "PBE0-D3(BJ)": 7.42, "r²SCAN-D4": 7.49, "B2GP-PLYP-D3(BJ)": 7.49}, {"member": "Co(allyl)(CO)3", "note": "The double hybrid lies 1.18 eV outside the other functionals' range for this value. Either side may be wrong, as where one determinant describes a species badly. In the reference determinant of B2GP-PLYP-D3(BJ), Co(allyl)(CO)3⁺ at the neutral's structure is a mixture of spins (⟨S²⟩ is 1.10, against 0.75 for a pure doublet), which makes B2GP-PLYP-D3(BJ) less sure.", "ωB97M-V": 7.48, "PBE0-D3(BJ)": 7.6, "r²SCAN-D4": 7.91, "B2GP-PLYP-D3(BJ)": 9.09}, {"member": "Rh(allyl)(CO)3", "ωB97M-V": 7.93, "PBE0-D3(BJ)": 8.0, "r²SCAN-D4": 8.08, "B2GP-PLYP-D3(BJ)": 8.31}, {"member": "Ir(allyl)(CO)3", "ωB97M-V": 8.13, "PBE0-D3(BJ)": 8.2, "r²SCAN-D4": 8.21, "B2GP-PLYP-D3(BJ)": 8.36}], "agreement": {"margin": 0.05, "all methods": {"on_each_member's_sign": {"agree": 4, "disagree": 0}, "on_each_pair's_order": {"agree": 3, "disagree": 2, "too_close_to_tell": 1}}, "PBE0-D3(BJ) against ωB97M-V": {"on_each_member's_sign": {"agree": 4, "disagree": 0}, "on_each_pair's_order": {"agree": 6, "disagree": 0}, "mean_difference": 0.102, "mean_absolute_difference_as_percent_of_the_mean_size": 1.3, "mean_absolute_difference_in_changes_between_members_as_percent_of_their_mean_size": 9.6}, "r²SCAN-D4 against ωB97M-V": {"on_each_member's_sign": {"agree": 4, "disagree": 0}, "on_each_pair's_order": {"agree": 6, "disagree": 0}, "mean_difference": 0.22, "mean_absolute_difference_as_percent_of_the_mean_size": 2.9, "mean_absolute_difference_in_changes_between_members_as_percent_of_their_mean_size": 37.0}, "B2GP-PLYP-D3(BJ) against ωB97M-V": {"on_each_member's_sign": {"agree": 4, "disagree": 0}, "on_each_pair's_order": {"agree": 3, "disagree": 2, "too_close_to_tell": 1}, "mean_difference": 0.61, "mean_absolute_difference_as_percent_of_the_mean_size": 7.9, "mean_absolute_difference_in_changes_between_members_as_percent_of_their_mean_size": 142.6}}}, {"quantity": "the adiabatic ionisation energy, in eV", "methods_and_checks": ["Single points in PySCF, in a triple-zeta basis with diffuse functions (quadruple zeta for CCSD(T)), on ωB97X-D3(BJ) structures, with a shared spin–orbit shift and, unless the value is vertical, zero-point energy. A member may never have been made. Each ion has the lowest form that any start reached. Other isomers weren't searched for, and may lie lower. The check that follows covers only the members that are marked as within it. On 23 measured adiabatic ionisation energies of transition metals' compounds (small oxides, carbonyls, Cp compounds and three monofluorides), ωB97M-V is off by a mean of 0.22 eV (2.9%), which passes the limit of 5% that was set beforehand, as do its trends."], "members": [{"member": "Ru(allyl)(CO)3", "ωB97M-V": 6.64, "PBE0-D3(BJ)": 6.8, "r²SCAN-D4": 6.92, "B2GP-PLYP-D3(BJ)": 6.86}, {"member": "Co(allyl)(CO)3", "note": "The double hybrid lies 1.23 eV outside the other functionals' range for this value. Either side may be wrong, as where one determinant describes a species badly. In the reference determinant of B2GP-PLYP-D3(BJ), Co(allyl)(CO)3⁺ is a mixture of spins (⟨S²⟩ is 1.20, against 0.75 for a pure doublet), which makes B2GP-PLYP-D3(BJ) less sure.", "ωB97M-V": 6.75, "PBE0-D3(BJ)": 6.99, "r²SCAN-D4": 7.49, "B2GP-PLYP-D3(BJ)": 8.72}, {"member": "Rh(allyl)(CO)3", "ωB97M-V": 7.28, "PBE0-D3(BJ)": 7.44, "r²SCAN-D4": 7.59, "B2GP-PLYP-D3(BJ)": 7.77}, {"member": "Ir(allyl)(CO)3", "ωB97M-V": 7.46, "PBE0-D3(BJ)": 7.61, "r²SCAN-D4": 7.69, "B2GP-PLYP-D3(BJ)": 7.76}], "agreement": {"margin": 0.05, "all methods": {"on_each_member's_sign": {"agree": 4, "disagree": 0}, "on_each_pair's_order": {"agree": 3, "disagree": 2, "too_close_to_tell": 1}}, "PBE0-D3(BJ) against ωB97M-V": {"on_each_member's_sign": {"agree": 4, "disagree": 0}, "on_each_pair's_order": {"agree": 6, "disagree": 0}, "mean_difference": 0.178, "mean_absolute_difference_as_percent_of_the_mean_size": 2.5, "mean_absolute_difference_in_changes_between_members_as_percent_of_their_mean_size": 9.0}, "r²SCAN-D4 against ωB97M-V": {"on_each_member's_sign": {"agree": 4, "disagree": 0}, "on_each_pair's_order": {"agree": 6, "disagree": 0}, "mean_difference": 0.39, "mean_absolute_difference_as_percent_of_the_mean_size": 5.5, "mean_absolute_difference_in_changes_between_members_as_percent_of_their_mean_size": 52.2}, "B2GP-PLYP-D3(BJ) against ωB97M-V": {"on_each_member's_sign": {"agree": 4, "disagree": 0}, "on_each_pair's_order": {"agree": 3, "disagree": 2, "too_close_to_tell": 1}, "mean_difference": 0.745, "mean_absolute_difference_as_percent_of_the_mean_size": 10.6, "mean_absolute_difference_in_changes_between_members_as_percent_of_their_mean_size": 181.9}}}, {"quantity": "the adiabatic electron affinity, in eV", "methods_and_checks": ["Single points in PySCF, in a triple-zeta basis with diffuse functions (quadruple zeta for CCSD(T)), on ωB97X-D3(BJ) structures, with a shared spin–orbit shift and, unless the value is vertical, zero-point energy. A member may never have been made. Each ion has the lowest form that any start reached. Other isomers weren't searched for, and may lie lower. The check that follows covers only the members that are marked as within it. On 36 measured adiabatic electron affinities of transition metals' compounds (mostly oxides and carbonyls, with only two halides), ωB97M-V is off by a mean of 0.20 eV (9.8%), which passes the limit of 12% that was set beforehand, as do its trends."], "members": [{"member": "Ru(allyl)(CO)3", "ωB97M-V": 1.9, "PBE0-D3(BJ)": 2.03, "r²SCAN-D4": 2.13, "B2GP-PLYP-D3(BJ)": 2.35}, {"member": "Co(allyl)(CO)3", "note": "Co(allyl)(CO)3⁻ has 1 stretched or broken Co–C bond (2.97 Å). So this value isn't comparable with an intact ion's. The double hybrid lies 1.65 eV outside the other functionals' range for this value. Either side may be wrong, as where one determinant describes a species badly. In the reference determinant of B2GP-PLYP-D3(BJ), Co(allyl)(CO)3⁻ is a mixture of spins (⟨S²⟩ is 1.60, against 0.75 for a pure doublet), which makes B2GP-PLYP-D3(BJ) less sure.", "ωB97M-V": 0.65, "PBE0-D3(BJ)": 0.86, "r²SCAN-D4": 0.98, "B2GP-PLYP-D3(BJ)": -1.0}, {"member": "Rh(allyl)(CO)3", "note": "Rh(allyl)(CO)3⁻ has 1 stretched or broken Rh–C bond (3.36 Å). So this value isn't comparable with an intact ion's.", "ωB97M-V": 0.54, "PBE0-D3(BJ)": 0.81, "r²SCAN-D4": 1.04, "B2GP-PLYP-D3(BJ)": 0.71}, {"member": "Ir(allyl)(CO)3", "note": "Ir(allyl)(CO)3⁻ has 1 stretched or broken Ir–C bond (4.01 Å). So this value isn't comparable with an intact ion's.", "ωB97M-V": 0.65, "PBE0-D3(BJ)": 0.81, "r²SCAN-D4": 0.93, "B2GP-PLYP-D3(BJ)": 0.62}], "agreement": {"margin": 0.05, "all methods": {"on_each_member's_sign": {"agree": 3, "disagree": 1}, "on_each_pair's_order": {"agree": 3, "disagree": 2, "too_close_to_tell": 1}}, "PBE0-D3(BJ) against ωB97M-V": {"on_each_member's_sign": {"agree": 4, "disagree": 0}, "on_each_pair's_order": {"agree": 3, "disagree": 0, "too_close_to_tell": 3}, "mean_difference": 0.192, "mean_absolute_difference_as_percent_of_the_mean_size": 20.6, "mean_absolute_difference_in_changes_between_members_as_percent_of_their_mean_size": 11.5}, "r²SCAN-D4 against ωB97M-V": {"on_each_member's_sign": {"agree": 4, "disagree": 0}, "on_each_pair's_order": {"agree": 3, "disagree": 2, "too_close_to_tell": 1}, "mean_difference": 0.335, "mean_absolute_difference_as_percent_of_the_mean_size": 35.8, "mean_absolute_difference_in_changes_between_members_as_percent_of_their_mean_size": 21.1}, "B2GP-PLYP-D3(BJ) against ωB97M-V": {"on_each_member's_sign": {"agree": 3, "disagree": 1}, "on_each_pair's_order": {"agree": 3, "disagree": 2, "too_close_to_tell": 1}, "mean_difference": -0.265, "mean_absolute_difference_as_percent_of_the_mean_size": 61.5, "mean_absolute_difference_in_changes_between_members_as_percent_of_their_mean_size": 159.3}}}, {"quantity": "the peak of the total cross section for ionisation by electrons, in Å²", "methods_and_checks": ["The binary-encounter-Bethe (BEB) model, on PySCF's Hartree–Fock orbitals with its threshold moved to DFT's ionisation energy, or on G₀W₀'s levels from ωB97X-D3(BJ). Both have core potentials beyond Ne. On 1 measured peak cross section of a transition metal's compound, BEB on Hartree–Fock's levels is off by 0.30 Å² (2.0%), but that is too few to judge."], "members": [{"member": "Ru(allyl)(CO)3", "BEB on Hartree–Fock's levels": 19.5, "BEB on G₀W₀'s levels": 23.2}, {"member": "Co(allyl)(CO)3", "BEB on Hartree–Fock's levels": 17.3, "BEB on G₀W₀'s levels": 20.7}, {"member": "Rh(allyl)(CO)3", "BEB on Hartree–Fock's levels": 19.8, "BEB on G₀W₀'s levels": 23.4}, {"member": "Ir(allyl)(CO)3", "BEB on Hartree–Fock's levels": 19.9, "BEB on G₀W₀'s levels": 23.6}], "agreement": {"BEB on G₀W₀'s levels against BEB on Hartree–Fock's levels": {"on_each_member's_sign": {"agree": 4, "disagree": 0}, "on_each_pair's_order": {"agree": 6, "disagree": 0}, "mean_difference": 3.6, "mean_absolute_difference_as_percent_of_the_mean_size": 18.8, "mean_absolute_difference_in_changes_between_members_as_percent_of_their_mean_size": 12.3}}}, {"quantity": "the mean static electronic polarisability, in Å³", "methods_and_checks": ["ωB97M-V without its VV10 term, in PySCF, with all electrons in x2c-TZVPPall and diffuse functions. The polarisability is the electronic part alone, from the dipole in small static fields. The check that follows covers only the members that are marked as within it. On 16 measured polarisabilities (of hydrides, halides, three metallocenes and OsO4), ωB97M-V is off by a mean of 0.31 Å³ (3.6%), which passes the limit of 6% that was set beforehand, as do its trends."], "members": [{"member": "Ru(allyl)(CO)3", "ωB97M-V": 17.6}, {"member": "Co(allyl)(CO)3", "ωB97M-V": 16.1}, {"member": "Rh(allyl)(CO)3", "ωB97M-V": 17.2}, {"member": "Ir(allyl)(CO)3", "ωB97M-V": 17.4}]}]}